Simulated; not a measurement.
{"material": "amorphous Si₇₁Ba₂₉ oxide", "nominal_atomic_percent": {"Ba": 10.7, "O": 63.1, "Si": 26.2}, "how_its_cells_were_made": "The learned potential PET-MAD-S 1.6 cooled 6 melts of about 99 atoms (starting temperature 3900 to 4400 K) at 86 to 97 K/ps, with its pressure corrected to DFT's, to 45% of their starting temperature, and then to 300 K in a few ps. VASP, in r²SCAN+rVV10 without spin, then relaxed each glass's atoms and volume at 0 K. Springs kept the hot anions from pairing. So fast a quench leaves more disorder than a real glass has, and the composition may really crystallise or unmix.", "cell": "Number 5 of 6. One cell's values scatter about the glass's.", "atoms_in_the_cell": {"Ba": 10, "O": 62, "Si": 26}, "structure": {"method": "A learned potential's quench, last relaxed in r²SCAN+rVV10 by our DFT code.", "cubic_cell_side_angstrom": 11.498, "positions_angstrom": {"Ba": [[9.23, 7.31, 0.56], [2.88, 8.82, 5.29], [1.8, 3.04, 8.18], [5.14, 6.36, 2.69], [5.69, 2.2, 2.6], [4.77, 1.44, 10.41], [10.94, 8.1, 7.88], [10.48, 9.57, 3.94], [1.74, 1.47, 3.34], [9.31, 4.4, 8.8]], "O": [[11.08, 1.69, 9.87], [10.96, 2.74, 7.54], [9.58, 7.08, 4.59], [7.04, 6.52, 5.17], [4.46, 3.14, 6.76], [7.7, 7.11, 2.66], [0.68, 7.95, 2.85], [0.32, 5.75, 1.84], [9.44, 9.57, 9.5], [5.38, 7.39, 10.0], [11.48, 0.12, 7.81], [10.82, 5.11, 11.17], [9.24, 0.48, 11.41], [7.16, 11.29, 9.44], [1.73, 1.07, 5.96], [10.93, 1.76, 3.84], [0.48, 10.04, 5.82], [2.41, 10.47, 7.4], [10.2, 2.92, 0.55], [9.01, 1.26, 8.28], [6.93, 4.41, 2.63], [1.37, 7.04, 6.38], [9.53, 5.9, 6.86], [5.84, 0.2, 0.73], [2.68, 0.58, 9.46], [5.17, 8.67, 4.14], [0.98, 3.43, 1.29], [4.91, 9.23, 0.36], [11.41, 5.15, 5.1], [7.25, 11.33, 6.84], [2.34, 4.52, 6.03], [6.51, 1.96, 5.48], [6.1, 6.61, 7.65], [2.85, 7.71, 2.12], [11.4, 0.51, 0.89], [1.43, 9.57, 9.58], [7.87, 6.43, 9.73], [4.78, 5.44, 5.59], [8.9, 4.55, 4.56], [4.05, 9.79, 9.42], [6.5, 2.0, 8.12], [6.29, 11.16, 4.35], [8.42, 2.46, 3.05], [2.12, 6.1, 4.04], [0.5, 7.31, 10.62], [2.99, 7.79, 10.73], [2.06, 10.24, 3.11], [9.32, 0.07, 2.53], [1.43, 9.38, 0.66], [6.83, 4.28, 6.76], [6.7, 9.73, 2.23], [0.32, 5.42, 8.78], [8.76, 0.63, 4.9], [10.14, 9.54, 1.23], [9.62, 4.7, 2.06], [7.07, 8.81, 8.73], [3.91, 3.32, 4.12], [7.4, 9.57, 11.29], [2.79, 5.33, 1.75], [3.57, 3.04, 0.6], [1.95, 4.83, 10.79], [7.79, 8.99, 4.51]], "Si": [[1.8, 8.98, 2.19], [1.11, 11.28, 6.64], [10.55, 1.52, 11.39], [4.39, 8.56, 10.47], [9.87, 5.6, 5.34], [7.91, 9.8, 9.73], [3.83, 4.09, 5.49], [11.01, 4.33, 1.18], [9.47, 1.33, 3.56], [6.21, 10.15, 0.76], [8.01, 7.38, 4.18], [1.37, 5.76, 5.45], [10.64, 1.4, 8.29], [6.7, 7.26, 9.04], [6.4, 9.59, 3.81], [7.53, 0.68, 8.18], [9.99, 11.09, 1.1], [1.56, 8.53, 10.81], [6.23, 5.76, 6.31], [2.39, 4.12, 0.75], [8.46, 4.12, 3.04], [0.61, 5.66, 10.31], [6.07, 2.85, 6.77], [7.24, 0.48, 5.36], [2.64, 10.56, 9.0], [1.66, 6.45, 2.48]]}}, "density": {"method": "The volume that VASP's r²SCAN+rVV10 gave after the learned potential's quench.", "known_error": "It was 4% from the measured density (root mean square) in 45 oxide glasses and dense films.", "g_per_cm3": 3.38}, "thermal_conductivity": {"method": "Calculated by the harmonic theory of Allen and Feldman, in r²SCAN+rVV10 without spin, by our plane-wave PAW DFT code. That relaxed the cell's atoms again at its volume, to 0.003 eV/Å, and found its force constants by perturbation theory, at 500 eV and Γ. They were interpolated to 4×4×4 wavevectors, with the long-ranged forces of the Born charges. A mode's diffusivity sums its couplings to the others by the heat flux, and we gave that sum's delta function a Gaussian's standard deviation of 1.4 meV, which is four spacings of the lower half of the modes. The modes have Bose–Einstein statistics, and the structure is frozen at every temperature. Anharmonicity, the long free paths of sound waves, any electrons' heat and a film's interfaces are left out.", "known_error": "It usually reads low, and it failed its check on films. For about 55 bulk oxide glasses at room temperature, it gave a median 0.8 of the measured value, and 0.65 to 1.1 for eight in ten. About a quarter of those were measured as diffusivities, which we multiplied by our own heat capacities. For 19 oxide and nitride films the median was 0.8 too, but that range was 0.5 to 1.6, and it predicted the changes between one laboratory's films no better than assuming none. In–Zn and In–Ga–Zn oxides read 0.45 to 0.75, and no oxide of Hf or Zr could be checked. Other temperatures are nearly unchecked, and the cold values can be much lower still, as Si₃N₄'s was at 100 K.", "at_300_k_w_per_m_k": 0.578, "along_x_y_and_z_at_300_k_w_per_m_k": [0.52, 0.617, 0.597], "by_temperature_w_per_m_k": {"100 K": 0.323, "150 K": 0.418, "200 K": 0.487, "250 K": 0.538, "300 K": 0.578, "400 K": 0.635, "500 K": 0.671, "600 K": 0.695}}, "dielectric_response": {"method": "Perturbation theory in r²SCAN+rVV10 by our DFT code, on a shifted 2×2×2 mesh, with the ions' part from the harmonic modes at Γ. One soft mode can dominate that part in a cell.", "known_error": "These weren't themselves checked against measurements. In 356 oxide cells both constants were a median 2% above those of a method in VASP, whose static constant erred by about 25% against measured oxides. That one was 1.6 to 1.8 times too high for five of nine films with much La or Zr, and only 0.4 to 0.6 of the four highest measured constants, those of Nb₂O₅, SrTa₂O₆, LaLuO₃ and a bismuth borate.", "electronic_dielectric_constant": 2.53, "static_dielectric_constant": 8.01, "mean_born_charges_e": {"Ba": 2.6, "O": -1.74, "Si": 3.15}}, "run_times": ["r²SCAN+rVV10 relaxation, perturbation theory with a field and Allen–Feldman sums in our DFT code (98 atoms): 471 s on 16 vCPUs (AMD EPYC)."]}